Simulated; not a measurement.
{"formula": "Te2Se", "space_group": "R3m", "property": "effective masses", "method": {"name": "r²SCAN+rVV10 without spin–orbit coupling or phonons, as the bare bands' conductivity masses, averaged over each edge's carriers at 300 K", "program": "The DFT code and BoltzTraP2 26.3.1"}, "notes": ["A carrier's mass is the harmonic mean over directions.", "The distance to the next band is the least at one k-point, among the states within 0.1 eV of the edge.", "Spin–orbit coupling on its heavy atoms can change the masses markedly.", "Coordinates of k are in the reciprocal axes of the conventional cell.", "The remaining notes are on the crystal's structure and ground state.", "Without spin–orbit coupling, a narrow gap in r²SCAN+rVV10 of a compound of Sb, Te, Hg or Tl can be too wide as well as too narrow.", "With spin–orbit coupling a gap in r²SCAN+rVV10 is usually too narrow, so it needn't be nearer the real one than the gap without."], "caution": "Some of these results are doubtful; see the notes after them.", "structure": {"cell": {"a": 4.064, "c": 19.471}, "sites": [["Te", "3a", 0, 0, 0], ["Te", "3a", 0, 0, 0.237], ["Se", "3a", 0, 0, 0.4878]], "relaxed_in": "r²SCAN+rVV10", "starting_structure": "a calculated one from the Open Quantum Materials Database"}, "values": {"electron_mass_mₑ": 0.16, "electron_masses_by_direction_mₑ": {"in the ab plane": 0.13, "along c": 0.25}, "electron_density_of_states_mass_mₑ": 0.58, "effective_density_of_conduction_states_at_300_K_per_cm3": 1.1e+19, "conduction_bottom_at": "near k = (0, 0.18, 0.47)", "distance_to_the_next_conduction_band_eV": 0.51, "hole_mass_mₑ": 0.41, "hole_masses_by_direction_mₑ": {"in the ab plane": 0.37, "along c": 0.52}, "hole_density_of_states_mass_mₑ": 2.3, "effective_density_of_valence_states_at_300_K_per_cm3": 8.7e+19, "valence_top_at": "near k = (0.19, 0.19, 0)", "distance_to_the_next_valence_band_eV": 0.52}, "ground_state": {"method": "r²SCAN+rVV10", "program": "dft", "energy_above_hull_meV_per_atom": 61, "magnetic_order": "none"}, "notes_on_the_results": {"notes": ["HSE06 puts the conduction bottom at zone-boundary point k = (0, 0, 1.5), so the electrons' masses may differ from these.", "The remaining notes are on the crystal's structure and ground state.", "The crystal lies 61 meV per atom above another structure of this formula, one from our own calculations in space group C2, whose strongest bonds, judged by their lengths, form chains."], "on_the_method": {"known_error": "Spin–orbit coupling takes much of this crystal's gap, so these masses can be far off, which our tests don't cover."}}, "run_times": {"this_property": ["r²SCAN+rVV10 single point with band energies, 7 runs (3 atoms, 256 k-points): from 7 s (bands at 2 k-points) to 15 s (bands at 320 k-points) on 4 vCPUs (AMD EPYC), summing to 77 s.", "BoltzTraP2, band interpolation and Boltzmann transport (3 atoms, 2 bands, 822 irreducible k-points): 48 s on 4 vCPUs (AMD EPYC).", "Together these used 8.3 vCPU-minutes."]}}